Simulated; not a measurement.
{"formula": "Sc5Nb", "space_group": "Cmmm", "property": "magnetic moments under pressure", "method": {"name": "r²SCAN, from cells of slightly less and more volume with the shape and atoms relaxed, at 0 K", "program": "dft", "known_error": "In our tests of r²SCAN on three strongly magnetic metals, the net moment's fall with pressure was within 12% of the measured one in two of them, but three times too small in YFe₂, and in 29 crystals whose d ln m/d ln V was 1 or more, another meta-GGA found no magnetic order in half, and typically differed by a factor of two in the rest."}, "caution": "The crystal's structure or ground state is in some doubt; see the notes after the results.", "structure": {"cell": {"a": 4.536, "b": 13.554, "c": 4.544}, "sites": [["Sc", "2a", 0, 0, 0], ["Sc", "4i", 0, 0.3418, 0], ["Sc", "4j", 0, 0.1563, 0.5], ["Nb", "2c", 0.5, 0, 0.5]], "relaxed_in": "r²SCAN", "starting_structure": "a calculated one from the Alexandria database"}, "values": {"log_moment_slope_with_log_volume": 2.37, "hydrostatic_bulk_modulus_GPa": 64.1}, "ground_state": {"method": "r²SCAN", "program": "dft", "energy_above_hull_meV_per_atom": 118, "magnetic_order": "ferrimagnetic", "kind_of_order_is_decided_in_this_method": false}, "notes_on_the_results": {"notes": ["With 2% less and more volume (steps of 0.02 in ln V), and the shape and atoms relaxed, in the same magnetic order, the pressure changes by +1.32 and −1.24 GPa, which is a bulk modulus of 64.1 GPa. Each 1% of volume changes a by 0.35%, b by 0.29% and c by 0.36%.", "The integral of the spin density's size, which is 0.16 μB per atom, changes by −5.13% when squeezed and by +4.34% when stretched, so d ln m/d ln V is 2.37. The net moment changes by −0.002 and −0.006 μB per formula unit.", "The remaining notes are on the crystal's structure and ground state.", "The magnetic order is undecided, since the lowest states are too close to rank with confidence. DFT often gives a metal weak moments that the real one lacks, so this one's may not be real."]}, "run_times": {"this_property": ["r²SCAN relaxation in a fixed cell, 6 runs (6 atoms, 648 k-points, spin-polarised): from 33 s to 55 s (both of those: 3 steps) on 16 vCPUs (Intel Xeon), summing to 3.9 min."]}}